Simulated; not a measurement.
{"formula": "InHf4S8", "space_group": "R-3m", "property": "electric field gradients and quadrupole couplings", "method": {"name": "r²SCAN+rVV10", "program": "dft", "known_error": "In our tests on 74 crystals, 83 quadrupole couplings of various elements lay typically 10% from the measured ones, and within 25% four times in five, though small ones can be far off."}, "notes": ["The gradients are for atoms at rest. Vzz is the tensor's principal value of largest size. A coupling is the size of eQVzz/h, for the isotope's tabulated quadrupole moment Q (Stone, IAEA, INDC(NDS)-0833, 2021). A site's number counts its element's sites in the structure's order.", "Spin–orbit coupling is left out, which can move the gradients at and beside In and Hf. In our tests it moved some heavy elements' by next to nothing, and Bi's in Bi₂Se₃ by over half."], "values": {"sites": {"In": {"Vzz_1e21_V_per_m2": -3.5, "asymmetry": 0.0, "Vzz_axis": "along c", "isotope": "115In", "quadrupole_coupling_size_MHz": 65.3, "highest_NQR_line_MHz": 10.9}, "Hf1": {"Vzz_1e21_V_per_m2": -3.24, "asymmetry": 0.0, "isotope": "177Hf", "quadrupole_coupling_size_MHz": 264, "highest_NQR_line_MHz": 56.5}, "Hf2": {"Vzz_1e21_V_per_m2": -5.4, "asymmetry": 0.29, "isotope": "177Hf", "quadrupole_coupling_size_MHz": 440, "highest_NQR_line_MHz": 93.4}, "S1": {"Vzz_1e21_V_per_m2": -0.13, "asymmetry": 0.0, "isotope": "33S", "quadrupole_coupling_size_MHz": 0.223, "highest_NQR_line_MHz": 0.111}, "S2": {"Vzz_1e21_V_per_m2": 2.22, "asymmetry": 0.2, "isotope": "33S", "quadrupole_coupling_size_MHz": 3.73, "highest_NQR_line_MHz": 1.87}}}, "structure": {"cell": {"a": 7.199, "c": 22.08}, "sites": [["In", "3a", 0, 0, 0], ["Hf", "3b", 0, 0, 0.5], ["Hf", "9d", 0.5, 0, 0.5], ["S", "6c", 0, 0, 0.2328], ["S", "18h", 0.1665, 0.8335, 0.5672]], "relaxed_in": "r²SCAN+rVV10", "starting_structure": "a calculated one from the Alexandria database"}, "ground_state": {"method": "r²SCAN+rVV10", "program": "dft", "energy_above_hull_meV_per_atom": 40, "magnetic_order": "none"}, "notes_on_the_results": {"notes": ["By Löwdin's projections, In's p orbital along the axis of Vzz holds 0.36 electrons, and the two across it 0.27 each on average. These counts move charge from anions to cations, so they compare only between sites with like neighbours, and to about 0.03 electron. In our tests an imbalance of under 0.2 electron followed the gradient poorly.", "At Hf1, Hf2, S1 and S2, a coarser mesh of k-points may change the gradient by up to a quarter, or by 0.04 × 10²¹ V/m² where it is small."]}, "run_times": {"this_property": ["r²SCAN+rVV10 single point with electric field gradients, 2 runs (13 atoms): 13 s (320 k-points) and 22 s (675 k-points) on 16 vCPUs (AMD EPYC).", "r²SCAN+rVV10 single point (13 atoms, 320 k-points): 15 s on 16 vCPUs (AMD EPYC).", "Together these used 13 vCPU-minutes."]}}